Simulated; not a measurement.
{"formula": "CaFe2O4", "space_group": "Cmcm", "property": "magnetocrystalline anisotropy and orbital moments", "method": {"name": "r²SCAN with spin–orbit coupling, in the projected form, by second variation, without the spins' canting", "program": "dft", "known_error": "On insulators with first-row d³ or high-spin d⁵ ions in our tests, it missed the measured anisotropy by up to 0.35 meV per magnetic atom. On eight of those in the DFT code, second variation missed by up to 0.13 meV, which was half of that crystal's measured value, and gave the wrong sign for one with a tiny anisotropy. r²SCAN has no unique form for spins that can tilt. On 60 random magnets with small cells, in the DFT code but with older PAW data and coarser k-meshes, the spin–orbit part in its multicollinear form, which we trust less, differed from the projected form's by a median of 21%, and had the other sign for 6."}, "notes": ["The anisotropy is for 0 K, and includes the dipolar energy. We haven't tested the orbital moments against measurements.", "An element's sites are numbered as they come in the structure.", "The remaining notes are on the crystal's structure and ground state.", "In our tests on oxides, the gap in r²SCAN with a U missed measured ones by 0.5 eV on average, and was about as often too wide as too narrow.", "r²SCAN+U can choose the wrong magnetic order, or give one to a crystal that really has none."], "caution": "The crystal's structure or ground state is in some doubt; see the notes after the results.", "values": {"anisotropy_constant_MJ_per_m3": 0.0044, "anisotropy_energy_meV_per_magnetic_atom": 0.001, "hard_axis": "[1 −0.15 0]", "direction_is_clear_of_the_known_error": false, "orbital_moments_μB": {"spins along c": {"Fe": 0.018}, "spins along [1 0.64 0]": {"Fe": 0.017}}}, "structure": {"cell": {"a": 3.035, "b": 9.882, "c": 10.001}, "sites": [["Ca", "4c", 0, 0.1116, 0.25], ["Fe", "8f", 0, 0.3653, 0.0719], ["O", "4a", 0, 0, 0], ["O", "4c", 0, 0.439, 0.25], ["O", "8f", 0, 0.2678, 0.6075]], "relaxed_in": "r²SCAN+U (U = 2.5 eV on Fe)", "starting_structure": "a calculated one from the Materials Project"}, "ground_state": {"method": "r²SCAN+U", "program": "dft", "energy_above_hull_meV_per_atom": 21, "magnetic_order": "antiferromagnetic"}, "notes_on_the_results": {"notes": ["In the calculated order, spins are opposed in 2/3 of the Fe–Fe pairs at 3.03 Å and in half at 3.09 Å. The real crystal's pattern can be another.", "Spin–orbit coupling is added to the collinear state by second variation. In r²SCAN the spin moments within atomic spheres are Fe ±3.76, O3 ±0.09 μB. This calculation leaves out the U, so its moments and gap differ from the ground state's. Without spin–orbit coupling, and on a rough k-mesh, the gap is about 1.2 eV.", "The easiest direction comes out as c. Spins along [1 0.64 0] cost 0.0010 meV per magnetic atom more, and along [1 −0.15 0], the hardest, 0.0825. The barrier between the first two is K = 0.0044 MJ/m³. K is less than semilocal functionals usually miss by in an insulator, so which direction is easier isn't settled. The order has less symmetry than the crystal, and this is for the domain whose spins are reversed by the shortest step along [1 −1 0] and kept by that along [110].", "In meV per magnetic atom, the energy along [1 0.64 0] less that along c is made of +0.0384 from spin–orbit coupling in second variation and −0.0373 from the dipolar fields between the atoms (without a sample's shape). Half the change in each element's spin–orbit energy is Ca +0.0017, Fe +0.0425, O −0.0043. That splits what two elements cause together equally between them, and would add up to the first part if second order were exact.", "Orbital moments are means over a site's atoms, projected on orthogonalised (Löwdin) atomic orbitals, in second variation, and positive where parallel to the atom's spin.", "The dipolar part is summed over the spin density of the run without spin–orbit coupling. It leaves out each atom's field on itself, taking an atom to be all the points that lie nearest to it. With touching spheres as the atoms, it would be −0.0412 meV per magnetic atom, in place of −0.0373.", "In its projected form, r²SCAN sees the spin density only along the direction that is being tested, so a tilt of the spins away from that direction has no exchange field. Symmetry lets the spins cant when they lie along some of these directions. The projected form leaves out the energy of that canting, which can exceed the whole anisotropy, and reverse its sign. Second variation in the multicollinear form, which includes canting but can also give an ion a false anisotropy, above all one of spin ½, would make the whole energy along [1 0.64 0] less that along c +0.056 meV per magnetic atom, in place of +0.001.", "The finest k-mesh has 320 points, with a smearing of 0.05 eV. The directions are compared by their free energies at that smearing. The PAW data and the cutoff, of 594 eV, are the defaults of the DFT code.", "The remaining notes are on the crystal's structure and ground state.", "The crystal lies 21 meV per atom above another structure of this formula, one from the Materials Project in space group Pnma.", "In its magnetic order, a distortion shifts atoms by up to 0.02 Å, which is averaged out in the structure that is given."]}, "run_times": {"this_property": ["r²SCAN single point (28 atoms, 40 k-points, spin-polarised): 20 s on 4 vCPUs (Intel Xeon).", "NumPy and SciPy, dipolar sum over the spin density: 12 s on 4 vCPUs (Intel Xeon).", "r²SCAN single point with force-theorem magnetic anisotropy, continued from the converged state, 3 runs (28 atoms, 40 k-points, spin-polarised): from 1.7 min to 7.7 min (320-point k-mesh for the non-self-consistent bands) on 4 vCPUs (Intel Xeon), summing to 15 min.", "Together these used 63 vCPU-minutes."]}}